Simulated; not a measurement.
{"formula": "Ti4SnC3", "space_group": "P6_3/mmc", "property": "electric field gradients and quadrupole couplings", "method": {"name": "r²SCAN", "program": "dft", "known_error": "In our tests on 74 crystals, 83 quadrupole couplings of various elements lay typically 10% from the measured ones, and within 25% four times in five, though small ones can be far off."}, "notes": ["The gradients are for atoms at rest. Vzz is the tensor's principal value of largest size. A coupling is the size of eQVzz/h, for the isotope's tabulated quadrupole moment Q (Stone, IAEA, INDC(NDS)-0833, 2021). A site's number counts its element's sites in the structure's order.", "Spin–orbit coupling is left out, which can move the gradients at and beside Sn. In our tests it moved some heavy elements' by next to nothing, and Bi's in Bi₂Se₃ by over half."], "caution": "Some of these results are doubtful; see the notes after them.", "structure": {"cell": {"a": 3.122, "c": 23.654}, "sites": [["Ti", "4e", 0, 0, 0.1508], ["Ti", "4f", "1/3", "2/3", 0.0502], ["Sn", "2c", "1/3", "2/3", 0.25], ["C", "2a", 0, 0, 0], ["C", "4f", "1/3", "2/3", 0.6068]], "relaxed_in": "r²SCAN", "starting_structure": "a calculated one, made by putting other elements into a structure from the Materials Project or the Crystallography Open Database and relaxing it with the learned potential PET-OMat"}, "values": {"sites": {"Ti1": {"Vzz_1e21_V_per_m2": 2.95, "asymmetry": 0.0, "Vzz_axis": "along c", "isotope": "49Ti", "quadrupole_coupling_size_MHz": 17.6, "highest_NQR_line_MHz": 3.77}, "Ti2": {"Vzz_1e21_V_per_m2": 0.11, "asymmetry": 0.0, "Vzz_axis": "along c", "isotope": "49Ti", "quadrupole_coupling_size_MHz": 0.639, "highest_NQR_line_MHz": 0.137}, "Sn": {"Vzz_1e21_V_per_m2": -28.5, "asymmetry": 0.0}, "C1": {"Vzz_1e21_V_per_m2": 0.51, "asymmetry": 0.0}, "C2": {"Vzz_1e21_V_per_m2": 0.46, "asymmetry": 0.0}}}, "ground_state": {"method": "r²SCAN", "program": "dft", "energy_above_hull_meV_per_atom": 1, "magnetic_order": "none"}, "notes_on_the_results": {"notes": ["At Ti2, a coarser mesh of k-points changes the gradient by 11%.", "At Sn, C1 and C2, a coarser mesh of k-points may change the gradient by up to a quarter, or by 0.04 × 10²¹ V/m² where it is small."]}, "run_times": {"this_property": ["r²SCAN single point with electric field gradients, 2 runs (16 atoms): 7 s (768 k-points) and 10 s (1,200 k-points) on 16 vCPUs (AMD EPYC)."]}}